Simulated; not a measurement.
{"formula": "NaSF5", "space_group": "Pnma", "property": "relaxed structure and formation energy", "method": {"name": "r²SCAN", "program": "dft", "known_error": "On oxides and halides in our tests, it missed measured formation enthalpies by 0.07 eV per atom and volumes by 1% on average. Its competing phases and elements may have used any of our builds. Put on one zero, their energies agreed within 0.13 meV per atom in nine of ten, but about one magnetic run in fifty ended in another state."}, "notes": ["A learned potential took the relaxation's first steps, and DFT finished it. No distortion of lower symmetry was looked for, except any that an order of spins or orbitals brings, so the crystal may be unstable against one.", "The hull is built from a list of measured and predicted phases of these elements, in the same method. Most of those were relaxed by a learned potential and then loosely by DFT, which in a few left the potential's cell as it was.", "A label such as F1 counts that element's sites, in the structure's order.", "The formation energy is relative to bcc Na, orthorhombic S₈ and F₂ molecules.", "Our list of phases has no other structure of this formula, so none was compared.", "The gap of a halide in r²SCAN is typically 25 to 35% too narrow, by our tests."], "values": {"formation_energy_eV_per_atom": -2.06, "energy_above_hull_meV_per_atom": 60, "cohesive_energy_eV_per_atom": 3.26, "band_gap_eV": 5.81, "gap_is_direct": false, "least_direct_gap_eV": 5.82, "density_g_per_cm3": 2.55, "volume_Å3_per_atom": 13.98, "magnetic_order": "none", "dimensions_of_bonding": 3, "is_polar": false, "nearest_neighbours_Å": {"S–F": 1.6, "Na–F": 2.27}, "neighbours": {"Na": "7 F at 2.27 to 2.60 Å [1 more F at 2.97 Å]", "S": "5 F (1 at 1.60, 2 at 1.69 and 2 at 1.83 Å)", "F1": "1 S at 1.60 Å and 1 Na at 2.60 Å", "F2": "1 S at 1.69 Å and 1 Na at 2.32 Å", "F3": "1 S at 1.83 Å and 2 Na at 2.27 and 2.39 Å"}, "shortest_distances_of_other_pairs_Å": {"Na–Na": 3.66}, "lowest_mixture_of_other_formulas": [{"formula": "SF6", "space_group": "P-3m1", "share_of_atoms": 0.667, "formation_energy_eV_per_atom": -1.915, "structure_is_from": "the Materials Project"}, {"formula": "NaF", "space_group": "Fm-3m", "share_of_atoms": 0.286, "formation_energy_eV_per_atom": -2.951, "structure_is_from": "the Materials Project"}, {"formula": "S", "share_of_atoms": 0.048}], "energy_above_that_mixture_meV_per_atom": 60}, "structure": {"cell": {"a": 9.467, "b": 5.63, "c": 7.345}, "sites": [["Na", "4c", 0.0072, 0.25, 0.1594], ["S", "4c", 0.2741, 0.25, 0.8753], ["F", "4c", 0.3156, 0.25, 0.0862], ["F", "8d", 0.1017, 0.5369, 0.3502], ["F", "8d", 0.146, 0.027, 0.948]], "relaxed_in": "r²SCAN", "before_relaxation": {"source": "a guess, made by putting other elements into another crystal's structure, and relaxing or resizing it with learned potentials", "space_group": "Pnma", "cell": {"a": 9.771, "b": 5.651, "c": 7.074}, "sites": [["Na", "4c", 0.0095, 0.25, 0.1637], ["S", "4c", 0.2686, 0.25, 0.8655], ["F", "4c", 0.3039, 0.25, 0.0858], ["F", "8d", 0.1104, 0.5375, 0.345], ["F", "8d", 0.142, 0.0268, 0.9351]]}}, "notes_on_the_results": {"notes": ["Through its 7 F, Na shares edges with 2 Na and 1 S, and corners with 5 S. Through its 5 F, S shares an edge with 1 Na, and corners with 5 Na.", "No moments survive from a start with parallel spins.", "The band gap is indirect, from a point near k = (0, 0.22, 0) to a point near k = (0, 0, 0.25). The least direct gap lies at Γ. Here k is in the reciprocal axes of the conventional cell."]}, "run_times": {"relaxation_and_ground_state": ["The learned potential PET-MAD, first guess at the structure, which DFT may not use (28 atoms): 23 s on 4 vCPUs (AMD EPYC).", "r²SCAN single point (28 atoms, 24 k-points, spin-polarised): 25 s on 4 vCPUs (Intel Xeon).", "r²SCAN single point (28 atoms, 96 k-points): 15 s on 16 vCPUs (Intel Xeon).", "r²SCAN relaxation (28 atoms, 24 k-points, 8 steps): 19 s on 16 vCPUs (Intel Xeon).", "r²SCAN single point with band energies, 2 runs (28 atoms, 24 k-points): 6 s (bands at 18 k-points) and 27 s (bands at 55 k-points) on 16 vCPUs (Intel Xeon).", "Together these used 21 vCPU-minutes."]}}